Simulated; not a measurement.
{"formula": "La4IrPtAg2", "space_group": "P2/m", "property": "Mössbauer parameters", "of": {"nucleus": "193Ir"}, "method": {"name": "r²SCAN", "program": "dft", "known_error": "These runs use's own PAW data, which differ from the ground state's."}, "notes": ["Spin–orbit coupling is left out, which can move the gradients at and beside Ir and Pt. In our tests it moved some heavy elements' by next to nothing, and Bi's in Bi₂Se₃ by over half."], "values": {"sites": {"Ir": {"isomer_shift_mm_per_s": 3.7, "quadrupole_splitting_mm_per_s": -0.96, "Vzz_1e21_V_per_m2": -6.01, "asymmetry": 0.49, "Vzz_axis": "at 76° to its shortest bond (to La)"}}}, "structure": {"cell": {"a": 7.399, "b": 4.277, "c": 7.771, "beta": 108.49}, "sites": [["La", "2m", 0.2537, 0, 0.7844], ["La", "2n", 0.2312, 0.5, 0.2143], ["Ir", "1a", 0, 0, 0], ["Pt", "1e", 0.5, 0.5, 0], ["Ag", "1f", 0, 0.5, 0.5], ["Ag", "1g", 0.5, 0, 0.5]], "relaxed_in": "r²SCAN", "starting_structure": "a calculated one from the Alexandria database"}, "ground_state": {"method": "r²SCAN", "program": "dft", "energy_above_hull_meV_per_atom": 63, "magnetic_order": "none"}, "notes_on_the_results": {"notes": ["The parameters are for atoms at rest. Velocities are for the γ ray of 73 keV. The splitting has the sign of eQVzz, for the ground level's tabulated quadrupole moment Q of +751 mb (Stone, IAEA, INDC(NDS)-0833, 2021).", "By Löwdin's projections in the DFT code, Ir's d orbitals hold 8.14 electrons, and dxy + dx²−y² − (dxz + dyz)/2 − dz² is −0.04, with z along the axis of Vzz. These counts move charge from anions to cations, so they compare only between sites with like neighbours, and to about 0.03 electron. A positive imbalance makes Vzz more positive, but uneven p orbitals, which aren't counted, often outweigh it.", "The isomer shift is against Ir metal, from the density at the nucleus by a straight line that is fitted to the measured shifts of 7 sites. So few sites make the known error itself unsure, and five of them are complex ions, which we calculated in salts of our own choice."]}, "run_times": {"this_property": ["r²SCAN single point with electric field gradients (8 atoms, 1,760 k-points): 56 s on 16 vCPUs (Intel Xeon).", "r²SCAN single point with electric field gradients on a coarser k-mesh as a check (8 atoms, 784 k-points): 2.4 min on 4 vCPUs (Intel Xeon).", "r²SCAN single point (8 atoms, 384 k-points): 12 s on 16 vCPUs (AMD EPYC).", "Together these used 28 vCPU-minutes."]}}